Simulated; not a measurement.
{"formula": "TlLaGeSe4", "space_group": "Pbca", "property": "point defect", "of": {"defect": "Mg on La's site"}, "method": {"name": "r²SCAN+rVV10 supercell at one k-point, searched from several starting structures in PBEsol, corrected for its size, and set against HSE06's band edges", "program": "VASP 6.6.1, with our DFT code for the band edges and the permittivity, and pydefect 0.10.1 for the correction", "known_error": "Twenty-four acceptors' levels were 0.26 eV from measured ones on average, and mostly too deep, and localised holes were up to 0.8 eV too deep; formation energies were 0.5 eV off for Schottky and Frenkel pairs, nearly all in halides, and a like calculation of neutral oxygen vacancies was 0.8 eV off."}, "notes": ["The remaining notes are on the crystal's structure and ground state.", "The gap in r²SCAN+rVV10 is typically 20 to 30% too narrow, by our tests.", "With spin–orbit coupling a gap in r²SCAN+rVV10 is usually too narrow, so it needn't be nearer the real one than the gap without."], "caution": "Some of these results are doubtful; see the notes after them.", "structure": {"cell": {"a": 7.132, "b": 19.116, "c": 11.54}, "sites": [["Tl", "8c", 0.1695, 0.1969, 0.2476], ["La", "8c", 0.2277, 0.0664, 0.8935], ["Ge", "8c", 0.2158, 0.1134, 0.5564], ["Se", "8c", 0.0331, 0.685, 0.0015], ["Se", "8c", 0.0726, 0.5844, 0.4069], ["Se", "8c", 0.0932, 0.6605, 0.7031], ["Se", "8c", 0.1232, 0.0047, 0.6411]], "relaxed_in": "r²SCAN+rVV10", "starting_structure": "a measured one from the Crystallography Open Database"}, "values": {"host_band_gap_eV": 1.99, "stable_charges": [1, 0, -1], "transition_levels": [{"charges": "+1/0", "above_valence_band_eV": 0.22, "below_conduction_band_eV": 1.77}, {"charges": "0/-1", "above_valence_band_eV": 0.33, "below_conduction_band_eV": 1.66, "kind": "hole localised at the defect"}], "formation_energy_with_fermi_level_at_valence_band_top_eV": {"+1": 0.99, "0": 1.21, "-1": 1.54}, "formation_energy_with_fermi_level_in_mid_gap_eV": 0.55, "growth_for_these_energies": {"favours_the_defect": "most", "chemical_potentials_from_elements_at_0_K_eV": {"Mg": -2.89, "La": -6.03}, "in_equilibrium_with": ["solid Tl₂GeSe₃ from the Materials Project", "solid Tl₂Ge₂Se₅ from the Materials Project", "solid MgSe₂ from the Materials Project", "solid Mg₂GeSe₄ from the Materials Project"]}, "unpaired_electrons": {"+1": 0, "0": 1, "-1": 0}, "capture_of_a_carrier": {"charge_before": 0, "captures": "electron", "zero_phonon_line_eV": 1.66, "relaxation_energy_eV": 0.72, "mean_phonon_energy_meV": 16, "huang_rhys_factor": 44.1, "classical_barrier_to_nonradiative_capture_eV": 0.31, "emission_peak_if_radiative_eV": 0.95, "emission_width_at_300_K_eV": 0.46}}, "ground_state": {"method": "r²SCAN+rVV10", "program": "our DFT code", "energy_above_hull_meV_per_atom": 0, "magnetic_order": "none"}, "notes_on_the_results": {"notes": ["Charges from +1 to −1 were calculated, in a supercell of 112 atoms whose images lie 13.6 Å apart. There, at one mean-value k-point, away from Γ, VASP relaxed nine defect structures with PBEsol, and then, with r²SCAN+rVV10, the best at each charge that the defect held. A relaxation stops, often at its first step in the second functional, once it is predicted to gain under 4 meV more in the first or 8 meV in the second, and that gain is counted. One that runs out of steps may have up to 50 meV left. The size correction (after Kumagai and Oba) uses a static permittivity taken as 14.4 to 19.1 by axis. In our DFT code's perturbation theory with r²SCAN a polar vibration is too near zero in frequency to fix the permittivity, and that vibration is taken as real and very soft.", "Aligned by the mean electrostatic potential, HSE06's valence-band top lies 0.20 eV below r²SCAN+rVV10's, and its conduction-band bottom 0.18 eV above r²SCAN+rVV10's, whose gap is 1.61 eV with the supercell's settings. These values leave out spin–orbit coupling, which narrows the ground state's gap by 0.13 eV. Unless it is said below, a deep level stays put while those edges move, so its depth changes by that edge's shift.", "At the level (0/−1) the hole is localised on a pair of Se that were 3.95 Å apart. Its energy is taken from the orbital that it empties, in the distorted cell with that orbital filled, since r²SCAN would spread it out, and moves with the valence-band top from r²SCAN to HSE06.", "At a charge of −1, it has 6 Se at 2.72 to 2.96 Å and 1 Ge at 3.45 Å, where La had 8 Se at 3.08 to 3.34 Å and 1 Ge at 3.64 Å (of which 2 Se are now 3.94 to 4.05 Å away), and lies 0.6 Å off the site. At a charge of +1, it has 6 Se at 2.69 to 3.26 Å and 1 Ge at 3.58 Å, where La had 8 Se at 3.08 to 3.34 Å and 1 Ge at 3.64 Å (of which 2 Se are now 3.40 to 4.29 Å away), and lies 0.5 Å off the site, and two Se have formed a bond of 2.41 Å. At a charge of 0 the defect has the localised hole. It is shared by two Se, which close from 3.95 to 3.17 Å and hold 45% and 27% of its orbital.", "At a charge of 0 the defect can capture an electron from the conduction-band bottom, which frees 1.66 eV. The atoms then move, by 11.6 amu^½ Å in mass-weighted distance, and give 0.72 eV to phonons, so the emission peaks at 0.95 eV. Of that relaxation, 0.11 eV is the correction for the cell's size, mostly for the ions' polarisation beyond it. The motion and its forces are only those within the cell. By the forces that set off that motion, the phonons' mean energy is 16 meV, and so the Huang–Rhys factor is 44. That makes the band 0.25 eV wide at half its height in the cold, and 0.46 eV at 300 K. The two states' parabolas cross 0.31 eV up, which is the classical barrier to capture without light. Any error in HSE06's gap passes into these energies. Stiff modes rule the phonons' mean energy, so the Huang–Rhys factor is a lower bound. In our tests in GaN, this method's emission peaks were 0.15 to 0.9 eV too low.", "With the Fermi level less than 0.45 eV below the conduction-band bottom its energy is below zero, so it would form until it had pushed the Fermi level back.", "The charge 0 is stable by only 0.05 eV, which is within this method's error, so it may not be stable at all. This Mg has no valence electron left to give once the defect's charge is −1, so at +1 the further holes are on the host's atoms. Only the nearest neighbours are listed, so longer bonds may be left out.", "The remaining notes are on the crystal's structure and ground state.", "The ground state's band edges weren't searched for again with spin–orbit coupling, so its gap with that may be too wide."]}, "run_times": {"this_property": ["Our DFT code, r²SCAN single point (56 atoms, 6 k-points): 1.7 min on 4 vCPUs (Intel Xeon).", "Our DFT code, r²SCAN single point (56 atoms, 30 k-points): 59 s on 16 vCPUs (Intel Xeon).", "Our DFT code, r²SCAN single point with band energies, 5 runs (56 atoms): from 33 s (6 k-points, bands at 23 k-points) to 1.8 min (6 k-points, bands at 42 k-points) on 16 vCPUs, summing to 4.8 min.", "Our DFT code, HSE06 single point with band energies (56 atoms, 4 k-points, bands at 3 k-points): 17 min on 32 vCPUs (Intel Xeon).", "Our DFT code, r²SCAN DFPT Γ-point phonons, permittivity and Born charges with their ground state (56 atoms, 12 k-points, further k-points of its own for the field's response): 16 min on 16 vCPUs (Intel Xeon).", "pydefect, finite-size charge corrections, 19 runs: 2 to 6 s each on 4 vCPUs, summing to 56 s.", "Its runs, timed or not, include those on the perfect crystal, and any on an element, but not those behind its hull of competing phases."]}}